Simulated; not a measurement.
{"step": "Ti(NH2)Br* → Ti(NH)Br* + H*", "face": "TiN(100)", "about": "Part of a network of reactions for the thermal atomic layer deposition of TiN on itself. The slab was cut from the crystal at rev-vdW-DF2's lattice (a = 4.230 Å), and is 6.4 Å thick, with its lowest 50% of atoms held and N and Ti outermost. In rev-vdW-DF2 it had the lowest surface energy of 6 endings with the film's own formula, of 6 low-index faces that aren't polar, each in its smallest cell. In rev-vdW-DF2's tests of this slab with Cl, CO and an adatom, a finer k-mesh than the energies' moved an energy of adsorption by up to 0.03 eV (1.4%), a wider cell (where the site was the same) by 0.010 eV (0.5%), and more held layers by 0.12 eV (6.2%), where the percentages are of those energies' mean size. Its low work function can bring the program's warning of density in the vacuum, but 7.5 Å more vacuum moved the energies of NH₃, NH₂ and Br by under 0.001 eV (0.1% of their binding). Vibrations are taken on a rigid slab, so by the reduced mass the stretch of a bond to one of its N, other than H's, can be a quarter or more too low.", "method": "Plane-wave PAW DFT in our DFT code. rev-vdW-DF2 made the structures and vibrations, from starts that learned potentials proposed, and r²SCAN+rVV10, optB88-vdW and RPBE are single points on those structures. optB88-vdW is close kin to rev-vdW-DF2, so their agreement shows little, and RPBE has no dispersion, so it binds large fragments too weakly. A star marks what is adsorbed. Each fragment is alone in its cell on a clean face, where a film that grows is crowded and rough. Energies are electronic, with no zero-point energy unless they say so. The slab is Ti48N48, with its lowest 48 atoms held, in a cell of 1.07 nm² by 22.5 Å, with a dipole correction. Its k-mesh is 2×2 shifted for structures and 3×3 for energies, which are extrapolated from a Gaussian smearing of 0.2 eV. Each energy had a search for lower electronic states. rev-vdW-DF2's also tested for a magnet, and the other methods have spin only where it found one. Wavenumbers are with the slab held still, so by the reduced mass the stretch of a bond to one of its atoms is too low, by up to about half where that atom is much the lighter. Reactants and products are each at their lowest found, and apart, from runs that aren't among those timed here. Atoms count as bonded within 1.22 times the sum of their covalent radii plus 0.1 Å, and hollows of different stacking aren't told apart.", "search": "The learned potential PET-MAD began 18 scans and 40 guesses with the bonds half made, and refined the lowest, which it also tried at 24 other places. Another learned potential climbed from 32 copies of the lowest tops. DFT tried 1 of the lowest paths, and a lower one may exist. Moves between sites and conformers are taken to be faster than the step. One calculator jumped between all these structures, which is the likely cause of any warning on its trajectory's energy.", "known_errors": ["Against 15 barriers of small molecules on Ru, Rh, Ir and NiAl, derived from measurements (three are those of functionals that match molecular beams, one of them RPBE), the mean absolute error was 0.41 eV (46% of the mean size) in rev-vdW-DF2, 0.50 (55%) in r²SCAN+rVV10, 0.35 (39%) in optB88-vdW and 0.16 (18%) in RPBE. On average rev-vdW-DF2 put the 7 from the gas 0.56 eV (77%) too low, the 5 splittings on the surface 0.29 eV (31%) too low and the 3 recombinations 0.28 eV (22%) too high. In rev-vdW-DF2, 29 differences between them of over 0.2 eV (0.87 on average) were 58% off, and 86% had the right sign. So rev-vdW-DF2 missed our pass mark (0.2 eV and 25%, with differences under 50% off and 85% right in sign). RPBE met it. Trends between faces are barely tested. No measured case had a halogen, a precursor or a large ligand, or was on Mo or a silicide.", "In all 26 whole reactions that were checked against tabulated enthalpies (of metal halides, carbonyls and RuO₄), all four methods put the way from the gaseous precursor to the film too far uphill, by a mean 1.6 to 1.9 eV a molecule (47% to 57% of the mean size). Their spread doesn't show this error, and how it's shared among the steps is unknown.", "A random 162 steps were searched again on PET-MAD alone, about three times as hard and from another seed. In rev-vdW-DF2 its top was over 0.1 eV lower (about 14% of a typical barrier) in 24, and that much higher in 11. Only 10 of the lower ones were converged saddles that lead to the products, and those were at most 0.5 eV lower.", "As a test of the program alone, VASP made r²SCAN+rVV10 single points on the same structures for 1099 steps of smaller fragments without spin. Its barriers differed from our DFT code's by a mean 0.004 eV (0.6% of their mean size), and by at most 0.03."], "outcome": "The top is a saddle that was converged on DFT's forces, with a negative curvature along its mode. DFT relaxations from its two sides gave the structures before and after it. Those could stop at 0.05 eV/Å, so either may be a shelf and no true minimum.", "top_above_the_reactants_eV": {"rev-vdW-DF2": 0.79, "r²SCAN+rVV10": 0.84, "optB88-vdW": 0.82, "RPBE": 0.82, "range": "0.05 eV, 6% of their mean size (0.05 eV without RPBE)"}, "reaction_energy_eV": {"rev-vdW-DF2": 0.67, "r²SCAN+rVV10": 0.51, "optB88-vdW": 0.58, "RPBE": 0.59, "range": "0.16 eV, 27% of their mean size (0.16 eV without RPBE)", "signs": "agree"}, "rates": {"about": "By transition-state theory, at kT/h over the highest in free energy of the top and the two sides, with no tunnelling, diffusion or count of equivalent paths. Where two fragments meet, a constant is per site, and is to be multiplied by both coverages. The adsorbate's atoms vibrate harmonically on a rigid slab, with imaginary modes and those under 50 cm⁻¹ raised to that, which understates the entropy of what is loosely bound.", "°C": [200, 300, 400], "forward": {"rev-vdW-DF2_zero_point_change_to_the_top_eV": -0.15, "rev-vdW-DF2_prefactor_over_the_top_at_300_°C_per_s": "4.5e+12", "log10_rate_constant_per_s": {"rev-vdW-DF2": [5.8, 7.0, 7.9], "r²SCAN+rVV10": [5.2, 6.6, 7.5], "optB88-vdW": [5.4, 6.7, 7.6], "RPBE": [5.4, 6.7, 7.6], "range": [0.6, 0.4, 0.4], "range_without_RPBE": [0.6, 0.4, 0.4]}}, "backward": {"rev-vdW-DF2_zero_point_change_to_the_top_eV": 0.02, "rev-vdW-DF2_prefactor_over_the_top_at_300_°C_per_s": "3.5e+12", "log10_rate_constant_per_s": {"rev-vdW-DF2": [11.0, 11.3, 11.5], "r²SCAN+rVV10": [8.8, 9.5, 9.9], "optB88-vdW": [9.7, 10.2, 10.5], "RPBE": [9.8, 10.3, 10.6], "range": [2.2, 1.8, 1.6], "range_without_RPBE": [2.2, 1.8, 1.6]}}}, "in_rev-vdW-DF2": {"apart": {"Ti(NH2)Br*": "Ti to 1 N and 4 Ti; Br to 1 Ti; N to 1 Ti", "Ti(NH)Br*": "Ti to 1 N and 4 Ti; Br to 1 Ti; N to 1 Ti", "H*": "H to 1 Ti"}, "along_the_path": {"before": {"eV_against_the_top_on_the_structures_mesh": -0.79, "parting_N3–H5_Å": 1.02, "bonded": "Ti to 1 N and 4 Ti; Br to 1 Ti; N to 1 Ti"}, "top": {"eV_against_the_top_on_the_structures_mesh": 0.0, "parting_N3–H5_Å": 1.42, "bonded": "Ti to 1 N and 4 Ti; Br to 1 Ti; N to 1 Ti"}, "after": {"eV_against_the_top_on_the_structures_mesh": -1.24, "parting_N3–H5_Å": 2.76, "bonded": "Ti to 1 N and 4 Ti; Br to 1 Ti; N to 1 Ti; H to 1 Ti"}}, "at_the_top": {"bonds_to_the_slab_Å": {"Ti1–N(s)": [1.92], "Ti1–Ti(s)": [2.9, 2.91, 3.03, 3.07], "Br2–Ti(s)": [2.87], "N3–Ti(s)": [2.23]}, "own_bonds_Å": {"Ti1–Br2": 2.48, "Ti1–N3": 1.84, "N3–H4": 1.02, "Ti1–H5": 1.78}, "bader_charge_e": -0.24, "bader_charges_e": {"Ti1": 1.36, "Br2": -0.67, "N3": -1.22, "H4": 0.37, "H5": -0.09}, "work_function_eV": {"clean": 3.17, "with_it": 3.65}, "d_band_centre_of_the_bonded_atoms_when_clean_eV": 0.79, "largest_move_of_a_slab_atom_Å": 0.16, "wavenumbers_cm-1": "1225i 46 73 106 124 201 242 278 369 522 687 752 878 1651 3448", "structure_Å": "Ti1 0.00 0.00 1.93; Br2 -2.24 -0.61 2.79; N3 1.75 0.50 2.18; H4 2.51 0.94 2.71; H5 0.85 1.57 1.97; Ti(s) -0.45 2.07 -0.06; Ti(s) 2.13 0.33 -0.01; Ti(s) -2.20 -0.53 -0.08; Ti(s) 0.41 -2.25 -0.11; N(s) -0.04 -0.10 0.02"}}, "run_times": ["a search for a fragment's poses with the learned potential PET-MAD (101 atoms): 303 s on 16 vCPUs (AMD EPYC).", "a search for a step's saddles with the learned potential PET-MAD (101 atoms): 569 s on 16 vCPUs (AMD EPYC).", "rev-vdW-DF2 search for a saddle and its ends in our DFT code, with the learned potential PET-MAD choosing the steps (101 atoms): 1,255 s on 16 vCPUs (Intel Xeon).", "rev-vdW-DF2 relaxation of a slab in our DFT code (96 atoms): 72 s on 16 vCPUs (Intel Xeon).", "rev-vdW-DF2 single point on a slab in our DFT code, with a search for lower electronic states, 3 runs (96 to 101 atoms): 50 to 1,005 s each on 16 vCPUs (AMD EPYC, Intel Xeon).", "r²SCAN+rVV10 single point on a slab in our DFT code, with a search for lower electronic states, 2 runs (96 to 101 atoms): 131 to 189 s each on 16 vCPUs (AMD EPYC).", "optB88-vdW single point on a slab in our DFT code, with a search for lower electronic states, 2 runs (96 to 101 atoms): 102 to 105 s each on 16 vCPUs (Intel Xeon).", "RPBE single point on a slab in our DFT code, with a search for lower electronic states, 2 runs (96 to 101 atoms): 47 to 88 s each on 16 vCPUs (Intel Xeon).", "searches for saddles and their ends with a learned potential, and not DFT (101 atoms): 14 s on one shared H100.", "rev-vdW-DF2 force constants of an adsorbate by finite differences in our DFT code (101 atoms): 1,201 s on 16 vCPUs (Intel Xeon)."]}